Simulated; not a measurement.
{"formula": "Ba3AgIn2", "space_group": "Cmmm", "property": "relaxed structure and formation energy", "method": {"name": "r²SCAN", "program": "dft", "known_error": "On alloys and other crystals with few anions or none in our tests, it missed measured formation enthalpies by 0.05 eV per atom and volumes by 1.5% on average. Its competing phases and elements may have used any of our builds. Put on one zero, their energies agreed within 0.13 meV per atom in nine of ten, but about one magnetic run in fifty ended in another state."}, "notes": ["A learned potential took the relaxation's first steps, and DFT finished it. No distortion of lower symmetry was looked for, except any that an order of spins or orbitals brings, so the crystal may be unstable against one.", "The hull is built from a list of measured and predicted phases of these elements, in the same method. Most of those were relaxed by a learned potential and then loosely by DFT, which in a few left the potential's cell as it was.", "In our tests the cohesive energies of 22 transition metals missed by 0.4 eV per atom on average, and a compound carries its elements' errors in proportion.", "The states at the Fermi level are averaged over about 0.1 eV.", "A label such as Ba1 counts that element's sites, in the structure's order.", "The formation energy is relative to bcc Ba, fcc Ag and tetragonal In.", "Our list of phases has no other structure of this formula, so none was compared."], "structure": {"cell": {"a": 5.83, "b": 17.867, "c": 4.229}, "sites": [["Ba", "2a", 0, 0, 0], ["Ba", "4i", 0, 0.345, 0], ["Ag", "2c", 0.5, 0, 0.5], ["In", "4j", 0, 0.183, 0.5]], "relaxed_in": "r²SCAN", "before_relaxation": {"source": "a calculated one from the Alexandria database", "space_group": "Cmmm", "cell": {"a": 5.9, "b": 17.959, "c": 4.241}, "sites": [["Ba", "2a", 0, 0, 0], ["Ba", "4i", 0, 0.3434, 0], ["Ag", "2c", 0.5, 0, 0.5], ["In", "4j", 0, 0.1806, 0.5]]}}, "values": {"formation_energy_eV_per_atom": -0.438, "energy_above_hull_meV_per_atom": 37, "cohesive_energy_eV_per_atom": 2.73, "band_gap_eV": 0.0, "states_at_fermi_level_per_eV_per_atom": 0.49, "unenhanced_sommerfeld_coefficient_mJ_per_K2_per_mol_of_atoms": 1.16, "density_g_per_cm3": 5.65, "volume_Å3_per_atom": 36.71, "magnetic_order": "none", "dimensions_of_bonding": 3, "is_polar": false, "nearest_neighbours_Å": {"Ba–Ag": 3.48, "Ba–In": 3.59}, "neighbours": {"Ba1": "4 Ag at 3.60 Å, 4 In at 3.89 Å and 6 Ba (4 at 4.02 and 2 at 4.23 Å)", "Ba2": "2 Ag at 3.48 Å, 6 In (2 at 3.59 and 4 at 3.64 Å) and 2 Ba at 4.02 Å", "Ag": "8 Ba (4 at 3.48 and 4 at 3.60 Å) [cube]", "In": "8 Ba (2 at 3.59, 4 at 3.64 and 2 at 3.89 Å) and 2 In at 3.77 Å"}, "lowest_mixture_of_other_formulas": [{"formula": "BaIn", "space_group": "Cmcm", "share_of_atoms": 0.667, "formation_energy_eV_per_atom": -0.579, "structure_is_from": "the Materials Project"}, {"formula": "BaAg", "space_group": "Pnma", "share_of_atoms": 0.333, "formation_energy_eV_per_atom": -0.267, "structure_is_from": "the Materials Project"}], "energy_above_that_mixture_meV_per_atom": 37}, "notes_on_the_results": {"notes": ["No lower state came from starting with parallel or opposed spins."]}, "run_times": {"relaxation_and_ground_state": ["The learned potential PET-MAD, first guess at the structure, which DFT may not use (6 atoms): 16 s on 4 vCPUs (AMD EPYC).", "r²SCAN single point, 9 runs: from 7 s (6 atoms, 144 k-points, light settings) to 57 s (12 atoms, 72 k-points, spin-polarised, light settings) on 4 vCPUs (AMD EPYC), summing to 3.2 min.", "r²SCAN single point (12 atoms, 72 k-points, spin-polarised, light settings): 13 s on 16 vCPUs (AMD EPYC).", "r²SCAN relaxation, 2 runs (6 atoms): 11 s (200 k-points, 6 steps) and 13 s (384 k-points, 5 steps) on 16 vCPUs (AMD EPYC).", "r²SCAN single point with band energies (6 atoms, 240 k-points, bands at 183 k-points): 10 s on 16 vCPUs (AMD EPYC).", "Together these used 26 vCPU-minutes."]}}